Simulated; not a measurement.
{"formula": "Ba4Au3Ge20", "space_group": "Pm-3n", "property": "relaxed structure and formation energy", "method": {"name": "r²SCAN", "program": "dft", "known_error": "On alloys and other crystals with few anions or none in our tests, it missed measured formation enthalpies by 0.05 eV per atom and volumes by 1.5% on average. Its competing phases and elements may have used any of our builds. Put on one zero, their energies agreed within 0.13 meV per atom in nine of ten, but about one magnetic run in fifty ended in another state."}, "notes": ["A learned potential took the relaxation's first steps, and DFT finished it. No distortion of lower symmetry was looked for, except any that an order of spins or orbitals brings, so the crystal may be unstable against one.", "The values with spin–orbit coupling rest on a further run, with no atom moved. All the others leave it out.", "The hull is built from a list of measured and predicted phases of these elements, in the same method. Most of those were relaxed by a learned potential and then loosely by DFT, which in a few left the potential's cell as it was.", "In our tests the cohesive energies of 22 transition metals missed by 0.4 eV per atom on average, and a compound carries its elements' errors in proportion.", "The states at the Fermi level are averaged over about 0.1 eV.", "A label such as Ba1 counts that element's sites, in the structure's order.", "The formation energy is relative to bcc Ba, fcc Au and diamond Ge.", "Our list of phases has no other structure of this formula, so none was compared."], "structure": {"cell": {"a": 10.838}, "sites": [["Ba", "2a", 0, 0, 0], ["Ba", "6c", 0.25, 0, 0.5], ["Au", "6d", 0.25, 0.5, 0], ["Ge", "16i", 0.1832, 0.1832, 0.1832], ["Ge", "24k", 0, 0.117, 0.3084]], "relaxed_in": "r²SCAN", "before_relaxation": {"source": "a calculated one from the Materials Project", "space_group": "Pm-3n", "cell": {"a": 11.004}, "sites": [["Ba", "2a", 0, 0, 0], ["Ba", "6c", 0.25, 0, 0.5], ["Au", "6d", 0.25, 0.5, 0], ["Ge", "16i", 0.1831, 0.1831, 0.1831], ["Ge", "24k", 0, 0.1167, 0.3086]]}}, "values": {"formation_energy_eV_per_atom": -0.365, "energy_above_hull_meV_per_atom": 0, "cohesive_energy_eV_per_atom": 3.92, "band_gap_eV": 0.0, "states_at_fermi_level_per_eV_per_atom": 0.28, "unenhanced_sommerfeld_coefficient_mJ_per_K2_per_mol_of_atoms": 0.66, "density_g_per_cm3": 6.76, "volume_Å3_per_atom": 23.58, "magnetic_order": "none", "formation_energy_with_spin_orbit_eV_per_atom": -0.372, "band_gap_with_spin_orbit_eV": 0.0, "states_at_fermi_level_with_spin_orbit_per_eV_per_atom": 0.28, "dimensions_of_bonding": 3, "is_polar": false, "nearest_neighbours_Å": {"Ge–Ge": 2.51, "Au–Ge": 2.53, "Ba–Ge": 3.44}, "neighbours": {"Ba1": "20 Ge (8 at 3.44 and 12 at 3.58 Å)", "Ba2": "20 Ge (8 at 3.64, 8 at 4.03 and 4 at 4.20 Å) and 4 Au at 3.83 Å", "Au": "4 Ge at 2.53 Å and 4 Ba at 3.83 Å", "Ge1": "4 Ge at 2.51 Å, 4 Ba (1 at 3.44 and 3 at 4.03 Å) and 3 Au at 4.03 Å [9 more Ge at 3.97 to 4.06 Å]", "Ge2": "3 Ge (2 at 2.51 and 1 at 2.54 Å), 1 Au at 2.53 Å and 4 Ba (1 at 3.58, 2 at 3.64 and 1 at 4.20 Å) [11 more Ge at 4.05 to 4.15 Å]"}, "lowest_mixture_of_other_formulas": [{"formula": "Ge", "share_of_atoms": 0.407}, {"formula": "BaAuGe3", "space_group": "I4mm", "share_of_atoms": 0.37, "formation_energy_eV_per_atom": -0.475, "structure_is_by_analogy": true}, {"formula": "Ba2AuGe3", "space_group": "Fmmm", "share_of_atoms": 0.222, "formation_energy_eV_per_atom": -0.731, "structure_is_from": "OQMD"}], "energy_above_that_mixture_meV_per_atom": -27}, "measured": ["Measured: volume 23.32 Å³/atom (diffraction)."], "notes_on_the_results": {"notes": ["The relaxed crystal is itself among the listed phases, one from the Materials Project, and the Materials Project or the COD lists a sample in its space group.", "No moments survive from a start with parallel spins.", "Its Fermi level lies about 0.1 eV below a gap of about 0.5 eV, with 2 holes between them for every 54 atoms."]}, "run_times": {"relaxation_and_ground_state": ["The learned potential PET-MAD, first guess at the structure, which DFT may not use (54 atoms): 13 s on 4 vCPUs (AMD EPYC).", "r²SCAN single point, 4 runs (54 atoms): from 13 s (32 k-points, light settings) to 42 s (5×5×5 k-mesh) on 16 vCPUs, summing to 2.0 min.", "r²SCAN relaxation (54 atoms, 32 k-points, 3 steps): 24 s on 16 vCPUs (AMD EPYC).", "r²SCAN single point with band energies (54 atoms, 54 k-points, bands at 19 k-points): 55 s on 16 vCPUs (AMD EPYC).", "r²SCAN single point with density of states (54 atoms, 3×3×3 k-mesh, 6×6×6 k-mesh for the density of states): 53 s on 16 vCPUs (AMD EPYC).", "r²SCAN+SOC single point with density of states (54 atoms, 3×3×3 k-mesh, 6×6×6 k-mesh for the density of states): 3.4 min on 16 vCPUs (Intel Xeon).", "Together these used 2.0 vCPU-hours."]}}